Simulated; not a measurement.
{"formula": "Sn4Se3S", "space_group": "Pm", "property": "surface energy and band edges", "of": {"face": "(1 0 0)", "terminations": ["Sn, with Se at 1.68 Å beneath it as cut", "Sn, with Se at 1.57 Å beneath it as cut"]}, "method": {"name": "r²SCAN+rVV10 on a slab, with HSE06 for the band edges that are marked so", "program": "dft", "known_error": "In our tests on ten faces, ionisation energies were on average 0.4 eV off in HSE06 and 0.8 in r²SCAN, and up to 1.1 and 1.7 too low (MgO), and seven faces' affinities 0.3 and 0.4 eV off on average, and up to 0.9 and 1.2; the surface energy is untested."}, "notes": ["Layers, chains or molecules can stay where the learned potential left them, with forces under the limit, so the outer atoms' moves are unsure.", "The cut isn't flat, but goes round some atoms.", "The slab's two sides differ, so its energy and stress are their means, and any pair of numbers is in the order of the terminations.", "The slab is bare and stoichiometric. A learned potential (PET-OMat) chose its cut and starting positions, from which r²SCAN+rVV10 relaxed it, with its middle held. A reconstruction may have been missed.", "The values leave out spin–orbit coupling."], "caution": "The crystal's structure or ground state is in some doubt; see the notes after the results.", "structure": {"cell": {"a": 4.559, "b": 4.079, "c": 11.425, "beta": 90.15}, "sites": [["Sn", "1a", 0, 0, 0], ["Sn", "1a", 0.2405, 0, 0.502], ["Sn", "1b", 0.4662, 0.5, 0.2595], ["Sn", "1b", 0.7451, 0.5, 0.7711], ["Se", "1a", 0.3438, 0, 0.7416], ["Se", "1a", 0.8715, 0, 0.2362], ["Se", "1b", 0.8398, 0.5, 0.5332], ["S", "1b", 0.3674, 0.5, 0.0335]], "relaxed_in": "r²SCAN+rVV10", "starting_structure": "a calculated one from the Open Quantum Materials Database", "slab": {"atoms": 40, "thickness_A": 22.8, "surface_cell": {"a": 4.08, "b": 11.43, "gamma": 90.0}}}, "values": {"mean_surface_energy_J_per_m2": 0.36, "ionisation_energy_eV": [4.53, 4.56], "electron_affinity_eV": [3.7, 3.73], "ionisation_energy_hse06_eV": [4.57, 4.59], "electron_affinity_hse06_eV": [3.58, 3.6], "mean_tensile_surface_stress_averaged_over_directions_N_per_m": 0.8, "outer_atoms_move_out_from_slab_middle_A": [{"Sn": -0.38}, {"Sn": -0.39}]}, "ground_state": {"method": "r²SCAN+rVV10", "program": "dft", "energy_above_hull_meV_per_atom": 3, "magnetic_order": "none"}, "notes_on_the_results": {"notes": ["The cut breaks 4.3 Sn–Se (2.76 to 2.78 Å) bonds per nm², besides 12.9 Sn–Se (3.40 to 3.43 Å) and 4.3 Sn–Sn (3.51 Å) contacts, for the two new faces together.", "The remaining notes are on the crystal's structure and ground state.", "At its size, the gap in r²SCAN+rVV10 is typically 20 to 40% too narrow, by our tests, and can be under half the real one."]}, "run_times": {"this_property": ["The learned potential PET-OMat, first guess at the structure, which DFT may not use (8 atoms): 15 s on 4 vCPUs (AMD EPYC).", "The learned potential PET-OMat, screening and relaxations of candidate slabs, 4 runs (at most 128 atoms): from 55 s (1 face) to 2.2 min (12 faces) on 16 vCPUs (AMD EPYC), summing to 5.0 min.", "r²SCAN+rVV10 single point, 18 runs: from 12 s (16 atoms, 49 k-points, cell with vacuum) to 1.8 min (40 atoms, 70 k-points, cell with vacuum) on 16 vCPUs (AMD EPYC), summing to 11 min.", "r²SCAN+rVV10 single point, 8 runs: from 15 s (8 atoms, 168 k-points) to 40 s (24 atoms, 8 k-points, cell with vacuum) on 4 vCPUs, summing to 3.7 min.", "r²SCAN+rVV10 relaxation in a fixed cell, 8 runs (12 k-points, cell with vacuum): from 34 s (24 atoms, 7 steps) to 86 s (40 atoms, 8 steps) on 16 vCPUs (AMD EPYC), summing to 7.2 min.", "r²SCAN+rVV10 single point with band energies, 4 runs (40 atoms, bands at 21 k-points, cell with vacuum): from 76 s to 90 s (both of those: 21 k-points) on 16 vCPUs (AMD EPYC), summing to 5.6 min.", "r²SCAN+rVV10 single point with band energies, 2 runs (8 atoms, bands at 1 k-point): 11 s (96 k-points) and 14 s (72 k-points) on 4 vCPUs.", "HSE06 single point with band energies (8 atoms, 72 k-points, bands at 6 k-points): 23 s on 16 vCPUs (AMD EPYC).", "HSE06 single point, 4 runs (24 atoms, 8 k-points, cell with vacuum): 51 to 85 s each on 16 vCPUs (AMD EPYC), summing to 4.9 min.", "Together these used 9.4 vCPU-hours.", "These runs were for 6 cuts of its faces together."]}}